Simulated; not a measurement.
{"reaction": "SiMe3Cl + NH3 → SiMe3(NH2) + HCl", "what": "Exchange of Cl in chlorotrimethylsilane with NH3, in the gas", "ligands": {"Me": "methyl", "NH2": "amido"}, "about": "Each species is calculated as one uncharged molecule in vacuum, in its lowest form found, whatever its form in a real solid, liquid or vapour. Molecules are chosen to fill series, and some have never been made.", "series": ["Exchange of X in SiMe3X with NH3, in the gas", "Exchange of Cl in SiClZ3 with NH3, in the gas", "Exchange of Cl in SiMe3Cl with a co-reactant, in the gas"], "method": {"program": "The DFT code, in Gaussian basis sets, with all electrons and scalar relativity (X2C).", "structures": "Shapes, conformers and spins were searched with the learned potential OrbMol-v2. The lowest few of each spin were then relaxed in PBE0-D3(BJ), which also gave the harmonic vibrations. That used x2c-TZVPPall on C and H, and the energies' basis on other atoms.", "energies": "Single points on those structures, each with a search for lower electronic states, in x2c-TZVPPall (quadruple zeta from K on) with added diffuse functions, and with no counterpoise correction. Open shells are unrestricted, and so is a singlet where that lowers it. Each species has the spin that is lowest in ωB97M-V, which is the main method. ωB97M(2) is a double hybrid.", "CCSD(T)": "On restricted Hartree–Fock orbitals, in x2c-TZVPPall, plus MP2's change on going to x2c-QZVPPall with added diffuse functions. Hf to Hg instead have cc-pwCVTZ-PP and cc-pwCVQZ-PP, with core potentials. The valence is correlated, with any shells just under it, and the rest is frozen. It isn't extrapolated to a complete basis.", "thermal_terms": "An ideal gas at 1 bar, of rigid rotors with PBE0-D3(BJ)'s unscaled harmonic vibrations. The entropy of modes under about 100 cm⁻¹ is damped by Grimme's formula. Only one conformer counts, so entropies and free energies of floppy molecules are rough. All the methods share these terms, and the spin–orbit shift.", "charges_and_bond_orders": "Intrinsic charges and spin populations come from the DFT code's own form of intrinsic atomic orbitals, and bond orders are Wiberg–Mayer indices in similar orbitals.", "spin_orbit_coupling": "Only degenerate radicals' first-order lowering is counted, from their PBE0 orbitals, or for a free atom from the DFT code's built-in PBE atom."}, "check_against_measurements": "On 30 measured exchange enthalpies (nearly all the mean, per ligand, of replacing all of a centre's halides, methyls or hydrides with HF or water), ωB97M-V is off by a mean of 5 kJ/mol (11%), and passes the marks that were set beforehand. Its changes between like molecules are 19% off, and 58 of the 58 clear ones have the right sign. The other methods' mean errors are PBE0-D3(BJ) 15% on 32, r²SCAN-D4 10% on 32, ωB97M(2) 9.7%, CCSD(T) 7.6%. Cases that the two ωB97M functionals were probably fitted to don't count for those.", "check_of_the_search": "Of 139 random reactions that were searched again, with 2.5 times the effort and other random starts, 0 of 263 species and 2 of 32 saddles came out over 4 kJ/mol lower. The largest fall in a barrier was 41 kJ/mol (13%). The reaction enthalpies moved by a mean of 0.1 kJ/mol (0.04%). That leaves out 1 whose repeat hadn't ended.", "products_less_reactants": {"enthalpy_at_298_K_kJ_per_mol": {"ωB97M-V": 57.0, "PBE0-D3(BJ)": 60.1, "r²SCAN-D4": 59.3, "ωB97M(2)": 56.4, "CCSD(T)": 54.3}, "agreement": "The 5 values agree on its sign. They span 6 kJ/mol, or 10% of ωB97M-V's.", "its_parts_kJ_per_mol": {"ωB97M-V electronic energy": 66.1, "spin–orbit shift": 0.0, "PBE0-D3(BJ) zero-point energy": -9.7, "heating to 298 K": 0.6}, "PBE0-D3(BJ)_entropy_at_298_K_J_per_mol_K": 8, "ωB97M-V_Gibbs_energy_at_1_bar_kJ_per_mol": {"298 K": 55, "500 K": 53, "700 K": 50}, "D3(BJ)_dispersion's_part_of_PBE0's_value_kJ_per_mol": 0.5}, "barrier": {"path": "One step, in the reactant's spin, in which one molecule of the co-reactant binds to the centre, and passes a hydrogen to the leaving ligand's donor atom. No other mechanism was searched, and one may be faster. Any complex of the two reactants isn't calculated here. Where a Lewis acid meets a base such as NH3 or H2O, the barrier from their complex can be higher by 100 kJ/mol or more.", "no_result": "In 48 tries the learned potential OrbMol-v2 found no saddle point that joins these reactants and products. That doesn't show that there is none."}, "species": [{"species": "SiMe3Cl", "name": "chlorotrimethylsilane", "formula": "C3H9ClSi", "spin": "singlet", "starts_relaxed": {"by the learned potential": 16, "by DFT, until clearly higher": 1}, "in_PBE0-D3(BJ)": {"bonds_to_the_centre": [{"ligand": "Me", "count": 3, "distances_Å": {"Si–C": 1.862}, "bond_order": 0.89, "relaxed_force_constant_N_per_m": 295, "ligand's_intrinsic_charge_e": -0.28}, {"ligand": "Cl", "count": 1, "distances_Å": {"Si–Cl": 2.082}, "bond_order": 0.85, "relaxed_force_constant_N_per_m": 248, "ligand's_intrinsic_charge_e": -0.37}], "angles_degrees": {"C–Si–C": [112], "C–Si–Cl": [107]}, "centre's_charge_e": {"intrinsic": 1.21, "Bader": 2.86}, "dipole_moment_D": 2.26, "highest_filled_level_eV": -8.34, "orbital_gap_eV": 8.03, "zero_point_energy_kJ_per_mol": 295.1, "entropy_at_298_K_J_per_mol_K": 362, "strongest_harmonic_infrared_bands_[cm⁻¹,km/mol]": [[482, 52], [641, 30], [770, 38], [866, 319], [1277, 99]], "atoms_Å": "Si 0.000 0.000 0.000; C 1.773 -0.125 0.554; H 2.286 0.829 0.408; H 1.833 -0.386 1.612; H 2.305 -0.889 -0.016; C -0.949 1.240 1.014; H -0.528 2.240 0.884; H -1.997 1.269 0.712; H -0.908 0.988 2.075; C -0.125 0.365 -1.821; H -1.167 0.388 -2.143; H 0.324 1.336 -2.047; H 0.395 -0.395 -2.407; Cl -0.879 -1.860 0.319"}}, {"species": "NH3", "name": "ammonia", "formula": "H3N", "smiles": "N", "spin": "singlet"}, {"species": "SiMe3(NH2)", "name": "aminotrimethylsilane", "formula": "C3H11NSi", "spin": "singlet", "starts_relaxed": {"by the learned potential": 24, "by DFT, until clearly higher": 1}, "in_PBE0-D3(BJ)": {"bonds_to_the_centre": [{"ligand": "Me", "count": 3, "distances_Å": {"Si–C": 1.869}, "bond_order": 0.88, "relaxed_force_constant_N_per_m": 289, "ligand's_intrinsic_charge_e": -0.3}, {"ligand": "NH2", "count": 1, "distances_Å": {"Si–N": 1.732}, "bond_order": 0.88, "relaxed_force_constant_N_per_m": 368, "ligand's_intrinsic_charge_e": -0.38}], "angles_degrees": {"C–Si–C": [109, 112], "C–Si–N": [107, 114]}, "centre's_charge_e": {"intrinsic": 1.31, "Bader": 2.94}, "dipole_moment_D": 0.71, "highest_filled_level_eV": -6.98, "orbital_gap_eV": 6.68, "zero_point_energy_kJ_per_mol": 358.1, "entropy_at_298_K_J_per_mol_K": 376, "strongest_harmonic_infrared_bands_[cm⁻¹,km/mol]": [[397, 173], [853, 102], [903, 303], [1272, 97], [3123, 52]], "atoms_Å": "Si 0.000 0.000 0.000; C 1.824 -0.178 -0.367; H 2.360 -0.577 0.496; H 2.266 0.786 -0.629; H 1.992 -0.854 -1.210; C -0.301 1.080 1.496; H 0.221 0.689 2.372; H -1.366 1.134 1.735; H 0.047 2.100 1.318; C -0.840 0.781 -1.486; H -1.915 0.887 -1.319; H -0.703 0.169 -2.381; H -0.436 1.774 -1.696; N -0.593 -1.580 0.391; H -1.517 -1.683 0.777; H -0.386 -2.355 -0.218"}}, {"species": "HCl", "name": "hydrogen chloride", "formula": "HCl", "smiles": "Cl", "spin": "singlet"}], "run_times": ["search over shapes, conformers and spins, with the learned potential OrbMol-v2, 4 runs (2 to 16 atoms): 9 to 85 s each on 4 vCPUs (AMD EPYC).", "PBE0-D3(BJ) relaxations and vibrations, in the DFT code, 4 runs (2 to 16 atoms): 4 to 36 s each on 4 vCPUs (AMD EPYC).", "single points in four functionals, with PBE0's charges and bond orders, in the DFT code, 4 runs (2 to 16 atoms): 8 to 86 s each on 4 vCPUs (AMD EPYC).", "CCSD(T) in a triple-zeta basis, and MP2 in a quadruple-zeta one, in the DFT code, 2 runs (14 to 16 atoms): 26 to 33 s each on 16 vCPUs (AMD EPYC).", "CCSD(T) in a triple-zeta basis, and MP2 in a quadruple-zeta one, in the DFT code, 2 runs (2 to 4 atoms): 3 s each on 4 vCPUs (AMD EPYC).", "search for the saddle point, with the learned potential OrbMol-v2 (18 atoms): 508 s on 4 vCPUs (AMD EPYC)."]}